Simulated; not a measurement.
{"formula": "LaPd2BiSb", "space_group": "P4/nmm", "property": "Mössbauer parameters", "of": {"nucleus": "121Sb"}, "method": {"name": "r²SCAN", "program": "dft", "known_error": "In our tests its isomer shifts missed 16 measured ones by 0.5 mm/s on average, and its quadrupole couplings missed 83 measured ones of various elements, three of them Sb's, by 10% in the median."}, "notes": ["The parameters are for atoms at rest. Velocities are for the γ ray of 37.13 keV. The coupling is eQVzz, for the ground level's tabulated quadrupole moment Q of −543 mb (Stone, IAEA, INDC(NDS)-0833, 2021).", "The isomer shift is against InSb, from the density at the nucleus by a straight line that is fitted to the measured shifts of 16 sites. In our tests that line put InSb itself at +0.47 mm/s, and not at zero. How well it ranks similar crystals hasn't been tested.", "Spin–orbit coupling is left out, which can move the gradients at and beside Bi and Sb. In our tests it moved some heavy elements' by next to nothing, and Bi's in Bi₂Se₃ by over half."], "caution": "Some of these results are doubtful; see the notes after them.", "structure": {"origin_choice": 2, "cell": {"a": 4.659, "c": 11.024}, "sites": [["La", "2c", 0.25, 0.25, 0.2248], ["Pd", "2a", 0.75, 0.25, 0], ["Pd", "2c", 0.25, 0.25, 0.6431], ["Bi", "2b", 0.75, 0.25, 0.5], ["Sb", "2c", 0.25, 0.25, 0.8764]], "relaxed_in": "r²SCAN", "starting_structure": "a calculated one from the Open Quantum Materials Database"}, "values": {"sites": {"Sb": {"isomer_shift_mm_per_s": 1.94, "quadrupole_coupling_mm_per_s": -0.22, "Vzz_1e21_V_per_m2": 0.5, "asymmetry": 0, "Vzz_axis": "along c (towards a neighbouring Pd)"}}}, "ground_state": {"method": "r²SCAN", "program": "dft", "energy_above_hull_meV_per_atom": 20, "magnetic_order": "none"}, "notes_on_the_results": {"notes": ["At Sb, a coarser mesh of k-points changes the quadrupole coupling by 0.03 mm/s.", "By Löwdin's projections, Sb's valence shell holds 1.52 s and 3.64 p electrons, of which the p orbital along the axis of Vzz holds 1.20 electrons, and the two across it 1.22 each on average. These counts move charge from anions to cations, so they compare only between sites with like neighbours, and to about 0.03 electron. In our tests an imbalance of under 0.2 electron followed the gradient poorly. In a few test crystals an s electron was worth about −19 mm/s of shift, and a p electron +1."]}, "run_times": {"this_property": ["r²SCAN single point with electric field gradients (10 atoms, 1,620 k-points): 21 s on 16 vCPUs (AMD EPYC).", "r²SCAN single point with electric field gradients (10 atoms, 768 k-points): 32 s on 4 vCPUs (AMD EPYC).", "r²SCAN single point (10 atoms, 384 k-points): 31 s on 4 vCPUs (AMD EPYC).", "Together these used 9.8 vCPU-minutes."]}}